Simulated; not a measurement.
{"material": "CoAl(110) on B-ended YB₂(0001) (aluminium diboride structure)", "family": "metal films on borides", "design": {"metal": "CoAl(110)", "substrate": "YB2(0001):B"}, "interface": "CoAl(110) on B-ended YB₂(0001) (aluminium diboride structure)", "metal_structure": "caesium chloride", "model": "A clean film on a clean face, at 0 K. It is strained to a common cell with at least six of its atoms to a layer, and never to a smaller one or a multiple of that, even where the two lattices match, so it usually meets the face at many different sites. The work of adhesion is the work to part them, or twice the metal's surface energy if that is less. The contact angle follows from it by the Young–Dupré equation.", "method": "r²SCAN+rVV10 with PAW at 450 eV, in the DFT code. The learned potential PET-MAD searched for the face's reconstruction and the film's placing, and DFT relaxed the lowest that it found, with the ceramic's lower half held and the film's outer layers rigid. There is no dipole correction. Each material's crystal and surface energy, and an insulator's band edges, were calculated once beforehand, and aren't among this design's timed runs.", "check_against_measurements": {"summary": "The work of adhesion was compared with published wetting, mostly read at second hand (Samsonov 1973, Passerone 2006 and 2007, and others). Nearly all is of liquid drops, whose works were divided by 0.78, the median ratio of the liquids' measured tensions to the calculated surface energies. On 18 pairs, changes were 1.21 J/m² off, against 1.36 for predicting none. All 18 were calculated to wet fully, though 13 were measured at over 90°, perhaps on oxidised faces. Each value is then twice the metal's surface energy, whatever the substrate. With one disputed pair, Cu on TiB₂, the method is no better than predicting no change. The height is unchecked. Those pairs are all on TiB₂, ZrB₂ and HfB₂, so the other borides are unchecked, as are films of Sb, Bi and compounds.", "properties": {"work of adhesion": {"bar": "missed, with an error in a change of 1.21 J/m² where at most 0.45 was allowed, and 55% of signs right where 80% were needed", "least_change_taken_as_resolved": "1.3 J/m²"}}}, "warnings": ["This face's ending names its highest atoms, or an ionic crystal's highest cation, which needn't make up its whole outer plane.", "The film is perfectly ordered, and none of its elements is let gather at a face. Its contact angle is only formal."], "work_of_adhesion_J_per_m2": 4.96, "work_to_part_J_per_m2": 4.96, "work_to_part_before_sides_relax_J_per_m2": 5.3, "work_to_part_by_PET_MAD_J_per_m2": 4.73, "given_back_as_sides_relax_J_per_m2": {"film": 0.11, "ceramic": 0.23}, "contact_angle_degrees": 31, "metal_surface_energy_J_per_m2": 2.67, "ceramic_surface_energy_mean_of_both_faces_J_per_m2": 3.16, "first_layer_above_highest_ceramic_atom_angstrom": 1.77, "first_layer_to_nearest_ceramic_atom": {"Al–B": {"least_angstrom": 2.21, "mean_angstrom": 2.25, "film_atoms": 4, "film_atoms_near_the_least": 4, "near_means_within_angstrom": 0.35}, "Al–Y": {"least_angstrom": 3.64, "mean_angstrom": 3.76, "film_atoms": 4, "film_atoms_near_the_least": 4, "near_means_within_angstrom": 0.35}, "Co–B": {"least_angstrom": 1.99, "mean_angstrom": 2.05, "film_atoms": 4, "film_atoms_near_the_least": 4, "near_means_within_angstrom": 0.35}, "Co–Y": {"least_angstrom": 3.98, "mean_angstrom": 4.05, "film_atoms": 4, "film_atoms_near_the_least": 4, "near_means_within_angstrom": 0.35}}, "in_the_top_angstrom_of_a_cell_of_the_bare_face": "2 B", "area_angstrom2": 47.0, "film_principal_strains": [0.0334, 0.0125], "angle_as_laid_between_film_shortest_in_plane_bond_and_face_shortest_repeat_degrees": 25.3, "k_mesh": [5, 3, 1], "crystals": ["YB₂ is indexed in P6/mmm, with a = 3.294 Å, c = 3.857 Å, as DFT relaxed it. It started from the Crystallography Open Database's entry 1510853, which PET-MAD relaxed first.", "CoAl is indexed in Pm-3m, with a = 2.818 Å, as DFT relaxed it. It started from the Materials Project's entry mp-284, which PET-MAD relaxed first."], "structure_relaxed_by_PET_MAD": {"cell_angstrom": [[4.942, -2.853, 0.0], [1.647, 8.559, 0.0], [0.0, 0.0, 28.396]], "elements": ["B", "B", "B", "B", "B", "B", "B", "B", "B", "B", "Y", "Y", "Y", "Y", "Y", "B", "B", "B", "B", "B", "B", "B", "B", "B", "B", "Y", "Y", "Y", "Y", "Y", "B", "B", "B", "B", "B", "B", "B", "B", "B", "B", "Y", "Y", "Y", "Y", "Y", "Al", "Al", "Al", "Al", "Co", "Co", "Co", "Co", "Al", "Al", "Al", "Al", "Co", "Co", "Co", "Co", "Al", "Al", "Al", "Al", "Co", "Co", "Co", "Co", "Al", "Al", "Al", "Al", "Co", "Co", "Co", "Co"], "positions_angstrom": [[4.97, 0.943, 15.181], [4.912, 6.526, 15.121], [1.668, 0.934, 15.182], [3.39, 3.896, 15.12], [1.632, 6.665, 14.944], [1.688, 4.882, 15.119], [4.923, -0.945, 15.181], [3.28, 1.919, 15.18], [4.964, 4.742, 14.945], [1.556, -1.048, 15.121], [3.297, 5.705, 13.11], [1.662, 2.874, 13.252], [4.918, 2.809, 13.208], [0.027, 0.043, 13.207], [3.283, -0.023, 13.254], [4.943, 0.938, 11.267], [3.305, -1.896, 11.258], [1.659, 0.955, 11.267], [3.295, 3.792, 11.258], [1.638, 6.662, 11.256], [1.642, 4.748, 11.258], [4.945, -0.94, 11.266], [3.287, 1.894, 11.267], [4.954, 4.748, 11.255], [1.652, -0.941, 11.258], [3.294, 5.706, 9.332], [1.647, 2.853, 9.332], [4.942, 2.853, 9.332], [0.0, 0.0, 9.332], [3.294, 0.0, 9.332], [4.941, 0.951, 7.378], [3.294, -1.902, 7.378], [1.647, 0.951, 7.378], [3.294, 3.804, 7.378], [1.647, 6.657, 7.378], [1.647, 4.755, 7.377], [4.941, -0.951, 7.377], [3.294, 1.902, 7.377], [4.941, 4.755, 7.377], [3.294, 7.608, 7.377], [3.294, 5.706, 5.5], [1.647, 2.853, 5.5], [4.941, 2.853, 5.5], [6.588, 5.706, 5.5], [3.294, 0.0, 5.5], [4.749, 2.511, 16.823], [6.789, 6.046, 16.826], [7.173, 1.006, 16.998], [9.305, 4.699, 16.996], [4.945, -0.003, 17.054], [7.03, 3.551, 16.883], [7.416, -1.427, 17.054], [4.507, 5.007, 16.884], [3.71, 0.713, 18.963], [5.768, 4.277, 18.883], [6.178, -0.72, 18.963], [8.238, 2.851, 18.931], [5.97, 1.805, 18.923], [8.01, 5.339, 18.922], [8.471, 0.361, 18.923], [5.569, 6.748, 18.922], [4.74, 2.492, 20.903], [6.799, 6.058, 20.903], [7.21, 1.066, 20.903], [9.269, 4.632, 20.903], [4.945, -0.004, 20.903], [7.004, 3.562, 20.903], [7.416, -1.431, 20.903], [4.534, 4.989, 20.903], [3.71, 0.709, 22.896], [5.769, 4.275, 22.896], [6.181, -0.718, 22.896], [8.24, 2.849, 22.896], [5.975, 1.779, 22.896], [8.034, 5.345, 22.896], [8.446, 0.352, 22.896], [5.563, 6.772, 22.896]]}, "structure_relaxed_by_DFT": {"cell_angstrom": [[4.942, -2.853, 0.0], [1.647, 8.559, 0.0], [0.0, 0.0, 28.396]], "elements": ["B", "B", "B", "B", "B", "B", "B", "B", "B", "B", "Y", "Y", "Y", "Y", "Y", "B", "B", "B", "B", "B", "B", "B", "B", "B", "B", "Y", "Y", "Y", "Y", "Y", "B", "B", "B", "B", "B", "B", "B", "B", "B", "B", "Y", "Y", "Y", "Y", "Y", "Al", "Al", "Al", "Al", "Co", "Co", "Co", "Co", "Al", "Al", "Al", "Al", "Co", "Co", "Co", "Co", "Al", "Al", "Al", "Al", "Co", "Co", "Co", "Co", "Al", "Al", "Al", "Al", "Co", "Co", "Co", "Co"], "positions_angstrom": [[4.962, 0.951, 15.126], [4.919, 6.527, 15.068], [1.657, 0.932, 15.126], [3.394, 3.888, 15.068], [1.626, 6.668, 14.91], [1.67, 4.883, 15.069], [4.918, -0.953, 15.126], [3.283, 1.921, 15.126], [4.96, 4.743, 14.906], [1.546, -1.036, 15.07], [3.293, 5.706, 13.09], [1.659, 2.875, 13.237], [4.919, 2.814, 13.174], [0.022, 0.037, 13.174], [3.28, -0.024, 13.237], [4.938, 0.94, 11.265], [3.302, -1.894, 11.247], [1.654, 0.959, 11.265], [3.291, 3.793, 11.246], [1.639, 6.662, 11.248], [1.638, 4.746, 11.246], [4.944, -0.94, 11.265], [3.286, 1.893, 11.265], [4.948, 4.75, 11.249], [1.649, -0.94, 11.246], [3.294, 5.706, 9.332], [1.647, 2.853, 9.332], [4.942, 2.853, 9.332], [0.0, 0.0, 9.332], [3.294, 0.0, 9.332], [4.941, 0.951, 7.378], [3.294, -1.902, 7.378], [1.647, 0.951, 7.378], [3.294, 3.804, 7.378], [1.647, 6.657, 7.378], [1.647, 4.755, 7.377], [4.941, -0.951, 7.377], [3.294, 1.902, 7.377], [4.941, 4.755, 7.377], [3.294, 7.608, 7.377], [3.294, 5.706, 5.5], [1.647, 2.853, 5.5], [4.941, 2.853, 5.5], [6.588, 5.706, 5.5], [3.294, 0.0, 5.5], [4.74, 2.496, 16.796], [6.796, 6.058, 16.796], [7.169, 0.997, 16.948], [9.308, 4.703, 16.947], [4.944, -0.003, 17.0], [7.037, 3.544, 16.826], [7.415, -1.429, 17.0], [4.498, 5.01, 16.826], [3.712, 0.715, 18.898], [5.768, 4.277, 18.818], [6.178, -0.72, 18.898], [8.239, 2.85, 18.863], [5.973, 1.807, 18.865], [8.009, 5.335, 18.865], [8.47, 0.366, 18.865], [5.564, 6.746, 18.865], [4.739, 2.494, 20.838], [6.798, 6.06, 20.838], [7.21, 1.067, 20.838], [9.269, 4.634, 20.838], [4.945, -0.003, 20.838], [7.004, 3.564, 20.838], [7.416, -1.429, 20.838], [4.533, 4.99, 20.838], [3.71, 0.711, 22.831], [5.769, 4.277, 22.831], [6.181, -0.716, 22.831], [8.24, 2.85, 22.831], [5.975, 1.781, 22.831], [8.034, 5.347, 22.831], [8.446, 0.354, 22.831], [5.563, 6.774, 22.831]]}, "run_times": ["search of a film's placings with PET-MAD (77 atoms): 43 s on 16 vCPUs (AMD EPYC).", "r²SCAN+rVV10 relaxation of a slab, 5 runs (32 to 77 atoms): 38 to 286 s each on 16 vCPUs (AMD EPYC)."]}